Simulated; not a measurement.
{"series": "Fluorite oxides with 4 Y on cation sites, 2 Ge on cation sites and 2 anion vacancies, in a cell of 32 formula units, stress-free", "what_changes": "the host", "about": "These values are gathered from the members' own records, and the series may have further members that aren't given here. A pair of members is compared in the methods that have both. The methods disagree on it if two put it in opposite orders, each by more than any stated margin, and it's otherwise too close to tell if one is within that margin. Signs are counted likewise. A percentage is null where the mean size is within the margin. Agreement between methods doesn't show that they're right.", "quantities": [{"quantity": "the monoclinic (P2₁/c) phase's energy over the polar phase's, in meV per formula unit", "methods_and_checks": ["DFT, from structures that the learned potential PET-MAD proposed. Each semilocal functional has its own relaxations, and any other method is a single point on those of r²SCAN+rVV10. The nearest checks against measurements follow, for r²SCAN+rVV10. The tetragonal phase's energy over the monoclinic's at 0 K, against the heats of that change in hot HfO2 and ZrO2: 28% too high on 2 values (mark 30%); the change is 98% off. This missed our marks. Whether the dopants with which one lab found a high remanent polarisation (Y, La, Sr, Ba, Nd, Sm and Er) favour polar over monoclinic HfO2, at 6.25%, more than those with a low one (Al, Ga, In, Mg, Co and Ni): 42 of 42 pairs go the right way. This met our marks. The order within either group wasn't tested. Which way HfO2's phases move with more Y, Sr, Ba, Mg or Ce, against experiment: 5 of 6 go the right way. This met our marks. The wrong one is Mg's."], "members": [{"member": "Hf0.5Zr0.5O2", "r²SCAN+rVV10": -11.9, "r²SCAN": -25.0, "PBEsol": -29.4, "LDA": -18.1, "HSE06": -32.5}, {"member": "HfO2", "r²SCAN+rVV10": -20.3, "r²SCAN": -33.8, "PBEsol": -36.5, "LDA": -26.2, "HSE06": -39.6}, {"member": "ZrO2", "note": "Its own record lists a doubt. The cell that is listed as the polar phase is strongly distorted, and lies 25% of the way to the tetragonal phase.", "r²SCAN": -10.5, "PBEsol": -14.6, "LDA": 0.8, "HSE06": -22.0}]}, {"quantity": "the tetragonal (P4₂/nmc) phase's energy over the polar phase's, in meV per formula unit", "methods_and_checks": ["DFT, from structures that the learned potential PET-MAD proposed. Each semilocal functional has its own relaxations, and any other method is a single point on those of r²SCAN+rVV10. The nearest checks against measurements follow, for r²SCAN+rVV10. The tetragonal phase's energy over the monoclinic's at 0 K, against the heats of that change in hot HfO2 and ZrO2: 28% too high on 2 values (mark 30%); the change is 98% off. This missed our marks. Whether the dopants with which one lab found a high remanent polarisation (Y, La, Sr, Ba, Nd, Sm and Er) favour polar over monoclinic HfO2, at 6.25%, more than those with a low one (Al, Ga, In, Mg, Co and Ni): 42 of 42 pairs go the right way. This met our marks. The order within either group wasn't tested. Which way HfO2's phases move with more Y, Sr, Ba, Mg or Ce, against experiment: 5 of 6 go the right way. This met our marks. The wrong one is Mg's."], "members": [{"member": "Hf0.5Zr0.5O2", "r²SCAN+rVV10": -40.1, "r²SCAN": -33.0, "PBEsol": -36.8, "LDA": -52.7, "HSE06": -34.1}, {"member": "HfO2", "note": "Its own record lists a doubt. The cell that is listed as tetragonal is so only on average. It has distorted with the cell's own period, and only 62% of the Hf and Zr that could have eight bonds keep them. An undistorted tetragonal phase would lie higher.", "r²SCAN+rVV10": -35.4, "r²SCAN": -29.0, "PBEsol": -32.0, "LDA": -44.7, "HSE06": -32.6}, {"member": "ZrO2", "note": "Its own record lists a doubt. The cell that is listed as the polar phase is strongly distorted, and lies 25% of the way to the tetragonal phase.", "r²SCAN": -45.5, "PBEsol": -48.7, "LDA": -66.4, "HSE06": -44.1}]}, {"quantity": "the polar phase's gap, in eV", "methods_and_checks": ["DFT, from structures that the learned potential PET-MAD proposed. Each semilocal functional has its own relaxations, and any other method is a single point on those of r²SCAN+rVV10. The gap counts a defect's level. The nearest checks against measurements follow. The HSE06 gap, against a film of Hf0.5Zr0.5O2: 6% too high on 1 value (mark 10%). This met our marks."], "members": [{"member": "Hf0.5Zr0.5O2", "r²SCAN+rVV10": 4.23, "r²SCAN": 4.27, "PBEsol": 3.67, "LDA": 3.69, "HSE06": 5.35}, {"member": "HfO2", "r²SCAN+rVV10": 4.25, "r²SCAN": 4.31, "PBEsol": 3.67, "LDA": 3.69, "HSE06": 5.38}, {"member": "ZrO2", "note": "Its own record lists a doubt. The cell that is listed as the polar phase is strongly distorted, and lies 25% of the way to the tetragonal phase.", "r²SCAN+rVV10": 4.2, "r²SCAN": 4.21, "PBEsol": 3.66, "LDA": 3.68, "HSE06": 5.3}], "agreement": {"margin": 0.03, "all methods": {"on_each_member's_sign": {"agree": 3, "disagree": 0}, "on_each_pair's_order": {"agree": 0, "disagree": 0, "too_close_to_tell": 3}}, "r²SCAN against r²SCAN+rVV10": {"on_each_member's_sign": {"agree": 3, "disagree": 0}, "on_each_pair's_order": {"agree": 1, "disagree": 0, "too_close_to_tell": 2}, "mean_difference": 0.0367, "mean_absolute_difference_as_percent_of_the_mean_size": 0.9, "mean_absolute_difference_in_changes_between_members_as_percent_of_their_mean_size": 100.0}, "PBEsol against r²SCAN+rVV10": {"on_each_member's_sign": {"agree": 3, "disagree": 0}, "on_each_pair's_order": {"agree": 0, "disagree": 0, "too_close_to_tell": 3}, "mean_difference": -0.56, "mean_absolute_difference_as_percent_of_the_mean_size": 13.2, "mean_absolute_difference_in_changes_between_members_as_percent_of_their_mean_size": 80.0}, "LDA against r²SCAN+rVV10": {"on_each_member's_sign": {"agree": 3, "disagree": 0}, "on_each_pair's_order": {"agree": 0, "disagree": 0, "too_close_to_tell": 3}, "mean_difference": -0.54, "mean_absolute_difference_as_percent_of_the_mean_size": 12.8, "mean_absolute_difference_in_changes_between_members_as_percent_of_their_mean_size": 80.0}, "HSE06 against r²SCAN+rVV10": {"on_each_member's_sign": {"agree": 3, "disagree": 0}, "on_each_pair's_order": {"agree": 1, "disagree": 0, "too_close_to_tell": 2}, "mean_difference": 1.12, "mean_absolute_difference_as_percent_of_the_mean_size": 26.4, "mean_absolute_difference_in_changes_between_members_as_percent_of_their_mean_size": 60.0}}}]}